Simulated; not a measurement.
{"formula": "AgAuS4", "space_group": "P2/c", "property": "effective masses", "method": {"name": "r²SCAN without spin–orbit coupling or phonons, as the bare bands' conductivity masses, averaged over each edge's carriers at 300 K", "program": "The DFT code and BoltzTraP2 26.3.1"}, "notes": ["A carrier's mass is the harmonic mean over directions.", "The distance to the next band is the least at one k-point, among the states within 0.1 eV of the edge.", "Spin–orbit coupling on its heavy atoms can change the masses markedly.", "Coordinates of k are in the reciprocal axes of the conventional cell.", "The remaining notes are on the crystal's structure and ground state.", "r²SCAN puts Cu's and Ag's filled d levels too high, so such a compound's gap is typically 0.6 to 1.1 eV too narrow, and can close."], "caution": "Some of these results are doubtful; see the notes after them.", "structure": {"cell": {"a": 8.051, "b": 4.242, "c": 8.661, "beta": 121.95}, "sites": [["Ag", "2e", 0, 0.0151, 0.25], ["Au", "2b", 0.5, 0.5, 0], ["S", "4g", 0.2184, 0.4264, 0.2014], ["S", "4g", 0.2973, 0.1612, 0.0512]], "relaxed_in": "r²SCAN", "starting_structure": "a calculated one from the Open Quantum Materials Database"}, "values": {"electron_mass_mₑ": 0.45, "electron_masses_by_direction_mₑ": {"at 6° from a": 0.29, "at 6° from the normal to the ab plane": 0.47, "along b": 0.93}, "electron_density_of_states_mass_mₑ": 0.49, "effective_density_of_conduction_states_at_300_K_per_cm3": 8.7e+18, "conduction_bottom_at": "zone-boundary point k = (0, 0.5, 0)", "distance_to_the_next_conduction_band_eV": 0.07, "hole_mass_mₑ": 0.62, "hole_masses_by_direction_mₑ": {"at 8° from a": 0.47, "at 8° from the normal to the ab plane": 0.55, "along b": 1.1}, "hole_density_of_states_mass_mₑ": 1.1, "effective_density_of_valence_states_at_300_K_per_cm3": 2.8e+19, "valence_top_at": "near k = (0.02, 0.5, 0.46)", "distance_to_the_next_valence_band_eV": 0.0}, "ground_state": {"method": "r²SCAN", "program": "dft", "energy_above_hull_meV_per_atom": 14, "magnetic_order": "none"}, "notes_on_the_results": {"notes": ["The gap of these bands, 0.51 eV, is well under HSE06's with spin–orbit coupling, 1.05, so a light band's mass is probably too light."], "on_the_method": {"known_error": "These bands' gap is far from HSE06's, which our tests don't cover, and a light band's mass can then be off by a factor of two or more."}}, "run_times": {"this_property": ["r²SCAN single point with band energies, 6 runs (12 atoms, 96 k-points): from 10 s (bands at 63 k-points) to 18 s (bands at 320 k-points) on 16 vCPUs (AMD EPYC), summing to 87 s.", "r²SCAN single point with band energies (12 atoms, 96 k-points, bands at 1 k-point): 13 s on 4 vCPUs (AMD EPYC).", "BoltzTraP2, band interpolation and Boltzmann transport (12 atoms, 4 bands, 701 irreducible k-points): 22 s on 4 vCPUs (Intel Xeon).", "Together these used 26 vCPU-minutes."]}}